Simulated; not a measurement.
{"formula": "Cs4SrMg3F12", "space_group": "R-3m", "property": "electric field gradients and quadrupole couplings", "method": {"name": "r²SCAN", "program": "dft", "known_error": "In our tests on 74 crystals, 83 quadrupole couplings of various elements lay typically 10% from the measured ones, and within 25% four times in five, though small ones can be far off."}, "notes": ["The gradients are for atoms at rest. Vzz is the tensor's principal value of largest size. A coupling is the size of eQVzz/h, for the isotope's tabulated quadrupole moment Q (Stone, IAEA, INDC(NDS)-0833, 2021). A site's number counts its element's sites in the structure's order.", "The remaining notes are on the crystal's structure and ground state.", "The gap of a halide in r²SCAN is typically 25 to 35% too narrow, by our tests."], "values": {"sites": {"Cs1": {"Vzz_1e21_V_per_m2": 3.95, "asymmetry": 0.0, "isotope": "133Cs", "quadrupole_coupling_size_MHz": 0.327, "highest_NQR_line_MHz": 0.07}, "Cs2": {"Vzz_1e21_V_per_m2": 0.94, "asymmetry": 0.0, "isotope": "133Cs", "quadrupole_coupling_size_MHz": 0.078, "highest_NQR_line_MHz": 0.017}, "Sr": {"Vzz_1e21_V_per_m2": 1.3, "asymmetry": 0.0, "isotope": "87Sr", "quadrupole_coupling_size_MHz": 9.61, "highest_NQR_line_MHz": 1.6}, "Mg1": {"Vzz_1e21_V_per_m2": -0.97, "asymmetry": 0.0, "Vzz_axis": "along c", "isotope": "25Mg", "quadrupole_coupling_size_MHz": 4.67, "highest_NQR_line_MHz": 1.4}, "Mg2": {"Vzz_1e21_V_per_m2": 0.0}, "F1": {"Vzz_1e21_V_per_m2": -2.56, "asymmetry": 0.3}, "F2": {"Vzz_1e21_V_per_m2": 2.47, "asymmetry": 0.03}}}, "structure": {"cell": {"a": 6.321, "c": 30.443}, "sites": [["Cs", "6c", 0, 0, 0.1323], ["Cs", "6c", 0, 0, 0.2821], ["Sr", "3a", 0, 0, 0], ["Mg", "3b", 0, 0, 0.5], ["Mg", "6c", 0, 0, 0.4111], ["F", "18h", 0.1373, 0.8627, 0.4575], ["F", "18h", 0.1527, 0.8473, 0.6221]], "relaxed_in": "r²SCAN", "starting_structure": "a guess, made by putting other elements into another crystal's structure, and relaxing or resizing it with learned potentials"}, "ground_state": {"method": "r²SCAN", "program": "dft", "energy_above_hull_meV_per_atom": 0, "magnetic_order": "none"}, "notes_on_the_results": {"notes": ["At Mg2, Vzz is under 0.005 in size, and is counted as zero."]}, "run_times": {"this_property": ["r²SCAN single point with electric field gradients (20 atoms, 108 k-points): 15 s on 4 vCPUs (Intel Xeon)."]}}